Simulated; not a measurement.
{"formula": "Cs2InAlSe4", "space_group": "C2", "property": "effective masses", "method": {"name": "r²SCAN+rVV10 without spin–orbit coupling or phonons, as the bare bands' conductivity masses, averaged over each edge's carriers at 300 K", "program": "The DFT code and BoltzTraP2 26.3.1", "known_error": "In our tests against HSE06 with spin–orbit coupling, r²SCAN's mean masses were 8% off for the electrons of 12 semiconductors and 13% off for the holes of nine, which were mostly too light."}, "notes": ["A carrier's mass is the harmonic mean over directions.", "The distance to the next band is the least at one k-point, among the states within 0.1 eV of the edge.", "Coordinates of k are in the reciprocal axes of the conventional cell.", "The remaining notes are on the crystal's structure and ground state.", "The gap in r²SCAN+rVV10 is typically 20 to 30% too narrow, by our tests."], "values": {"electron_mass_mₑ": 0.37, "electron_masses_by_direction_mₑ": {"at 3° from the normal to the ab plane": 0.3, "at 3° from a": 0.37, "along b": 0.46}, "electron_density_of_states_mass_mₑ": 0.35, "effective_density_of_conduction_states_at_300_K_per_cm3": 5.3e+18, "conduction_bottom_at": "Γ", "distance_to_the_next_conduction_band_eV": 1.09, "hole_mass_mₑ": 2.2, "hole_masses_by_direction_mₑ": {"at 4° from the normal to the bc plane": 1.4, "at 4° from c": 1.8, "along b": 8.9}, "hole_density_of_states_mass_mₑ": 3.2, "effective_density_of_valence_states_at_300_K_per_cm3": 1.4e+20, "valence_top_at": "near k = (0, 0.4, 0)", "distance_to_the_next_valence_band_eV": 0.11}, "structure": {"cell": {"a": 7.772, "b": 12.456, "c": 6.334, "beta": 114.28}, "sites": [["Cs", "2a", 0, 0, 0], ["Cs", "2b", 0, 0.2814, 0.5], ["In", "2a", 0, 0.636, 0], ["Al", "2b", 0, 0.646, 0.5], ["Se", "4c", 0.1909, 0.7517, 0.8328], ["Se", "4c", 0.1949, 0.5338, 0.3769]], "relaxed_in": "r²SCAN+rVV10", "starting_structure": "a calculated one from the Open Quantum Materials Database"}, "ground_state": {"method": "r²SCAN+rVV10", "program": "dft", "energy_above_hull_meV_per_atom": 36, "magnetic_order": "none"}, "run_times": {"this_property": ["r²SCAN+rVV10 single point with band energies, 5 runs (8 atoms, 36 k-points): from 9 s (bands at 69 k-points) to 36 s (bands at 289 k-points) on 16 vCPUs (Intel Xeon), summing to 2.0 min.", "r²SCAN+rVV10 single point with band energies (8 atoms, 36 k-points, bands at 29 k-points): 19 s on 4 vCPUs (Intel Xeon).", "BoltzTraP2, band interpolation and Boltzmann transport (8 atoms, 4 bands, 621 irreducible k-points): 24 s on 4 vCPUs (AMD EPYC).", "Together these used 35 vCPU-minutes."]}}